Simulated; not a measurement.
{"material": "amorphous Y₂O₃ on AlGaAs₂", "family": "amorphous insulators on silicon, germanium and other cubic channels", "design": {"channel": "AlGaAs2", "host": "Y", "guest": null, "share": 0.1, "nitrogen": 0}, "what": "one periodic stack of amorphous Y₂O₃ and AlGaAs₂(001), with two interfaces", "formula": "Al24Ga24Y50As40O87", "method": "A stack is periodic, with two abrupt interfaces on AlGaAs₂(001), and has no native oxide, interlayer, hydrogen or fixed charge. Both of the channel's faces end in Al and Ga. The insulator has just enough extra anions to take the electrons of the faces' cut bonds. The channel is an unstrained, ordered cell of eight atoms, and not a random alloy. The insulator was melted and quenched between the faces by the learned potential PET-MAD, with every mass set to 25 u, under restraints that keep the channel whole, its back bonds free of anions, the anions apart and the film unpolarised. Then r²SCAN relaxed it for up to about eight steps at one k-point, with the channel's inner planes held, and lined up the two sides by the potentials at their atoms. The insulator's edges are medians over 6 cells of the glass alone, which PET-MAD quenched and r²SCAN relaxed. They are from PBE0 with 1/ε∞ of exact exchange, in one snapshot of PET-MAD's zero-point and 300 K vibrations. The channel's edges are HSE06's at r²SCAN's lattice, with the valence edge raised as spin–orbit coupling raises r²SCAN's. The code is our DFT code, but for the channel's lattice and spin–orbit shift and the glass's ε∞, which are VASP's.", "check_against_measurements": {"summary": "This method failed its check, against internal photoemission from one group on 12 channels and photoemission from seven groups on silicon. Between channels, a change in the insulator's conduction edge over the channel's valence edge was 0.68 eV off (root mean square), where 0.5 was allowed and predicting no change gives 0.70. A change of insulator was 0.69 eV off for electrons, against 0.64, and 0.87 for holes, against 0.92. Without silica, both were about twice as far off as predicting no change. Against internal photoemission, the conduction edges of insulators other than silica lay 0.5 eV too low on silicon, on average, and 0.5 eV too high on germanium. Barriers for holes were 0.7 eV too high on average, and Al₂O₃'s and HfO₂'s on silicon 0.9 to 2.3 eV too high. Nine of the alloy channels weren't compared, SiGe among them. The channel's gap, which the barrier for electrons subtracts, is unchecked, as are the density, the permittivity and the bonds.", "properties": {}}, "caveats": ["The potential feels no long-range field, and it sets where the ions near the interface end up, and so the interface's dipole. Melting eight pairs again in r²SCAN moved their mean barriers by up to 0.7 eV, and the standard errors leave that out.", "A stack has a gap if r²SCAN gives it over 0.3 eV at its one k-point. The others are averaged in, and the mean is unsound if they are the majority.", "By our own rule, a cell is partly crystallised if its cations' strongest Bragg peak is over half a perfect crystal's. Glassy ones have 0.15 to 0.4 of it, and some lie between.", "The hybrid's gaps of these glasses can miss those of real films by about 2 eV either way. Silica's is 9.9 eV against a measured 8.9 (Afanas'ev and Stesmans, 2000)."], "this_stack": {"electron_barrier_ev": 1.047, "hole_barrier_ev": 2.681, "r2scan_gap_at_one_k_point_ev": 1.928}, "mean_of_all_stacks": {"electron_barrier_ev": 1.066, "hole_barrier_ev": 2.662, "percent_with_a_gap": 100.0}, "partly_crystallised": false, "strongest_bragg_peak_of_the_cations": 0.257, "mean_atom_of_the_channel_faces": {"bonds_to_insulator_anions": 2.0, "bonds_to_insulator_cations": 0.0, "bonds_along_the_face": 0.0, "share_with_under_four_bonds": 0.125}, "largest_force_left_ev_angstrom": 0.06, "quench_ps": 13.8, "structure_from_learned_potential": {"lattice_angstrom": [[11.347, 0.0, 0.0], [0.0, 11.347, 0.0], [0.0, 0.0, 31.552]], "sites_fractional": [["Al", 0.9565, 0.96, 0.4743], ["Ga", 0.2542, 0.2601, 0.4453], ["Al", 0.0113, 0.5412, 0.4557], ["Ga", 0.2402, 0.7373, 0.4392], ["Al", 0.5265, 0.0042, 0.4444], ["Ga", 0.728, 0.2296, 0.4388], ["Al", 0.4666, 0.4493, 0.464], ["Ga", 0.7602, 0.7618, 0.4466], ["As", 0.1082, 0.3791, 0.4094], ["As", 0.3719, 0.118, 0.4042], ["As", 0.1173, 0.8874, 0.4063], ["As", 0.3907, 0.6129, 0.4095], ["As", 0.6088, 0.3783, 0.4063], ["As", 0.8872, 0.1111, 0.4078], ["As", 0.6324, 0.8721, 0.3994], ["As", 0.8698, 0.619, 0.4045], ["Al", 0.9976, 0.2464, 0.3609], ["Ga", 0.2456, 0.9967, 0.3589], ["Al", 0.9996, 0.751, 0.3612], ["Ga", 0.2485, 0.4997, 0.362], ["Al", 0.4962, 0.2479, 0.3598], ["Ga", 0.7561, 0.002, 0.3584], ["Al", 0.5, 0.7452, 0.3596], ["Ga", 0.744, 0.4961, 0.3604], ["As", 0.1246, 0.125, 0.3147], ["As", 0.3754, 0.375, 0.3147], ["As", 0.1246, 0.625, 0.3147], ["As", 0.3754, 0.875, 0.3147], ["As", 0.6246, 0.125, 0.3147], ["As", 0.8754, 0.375, 0.3147], ["As", 0.6246, 0.625, 0.3147], ["As", 0.8754, 0.875, 0.3147], ["Al", 0.0, 0.0, 0.2697], ["Ga", 0.25, 0.25, 0.2697], ["Al", 0.0, 0.5, 0.2697], ["Ga", 0.25, 0.75, 0.2697], ["Al", 0.5, 0.0, 0.2697], ["Ga", 0.75, 0.25, 0.2697], ["Al", 0.5, 0.5, 0.2697], ["Ga", 0.75, 0.75, 0.2697], ["As", 0.1246, 0.375, 0.2248], ["As", 0.3754, 0.125, 0.2248], ["As", 0.1246, 0.875, 0.2248], ["As", 0.3754, 0.625, 0.2248], ["As", 0.6246, 0.375, 0.2248], ["As", 0.8754, 0.125, 0.2248], ["As", 0.6246, 0.875, 0.2248], ["As", 0.8754, 0.625, 0.2248], ["Al", 0.0, 0.25, 0.1798], ["Ga", 0.25, 0.0, 0.1798], ["Al", 0.0, 0.75, 0.1798], ["Ga", 0.25, 0.5, 0.1798], ["Al", 0.5, 0.25, 0.1798], ["Ga", 0.75, 0.0, 0.1798], ["Al", 0.5, 0.75, 0.1798], ["Ga", 0.75, 0.5, 0.1798], ["As", 0.1246, 0.125, 0.1349], ["As", 0.3754, 0.375, 0.1349], ["As", 0.1246, 0.625, 0.1349], ["As", 0.3754, 0.875, 0.1349], ["As", 0.6246, 0.125, 0.1349], ["As", 0.8754, 0.375, 0.1349], ["As", 0.6246, 0.625, 0.1349], ["As", 0.8754, 0.875, 0.1349], ["Al", 0.005, 0.9962, 0.0887], ["Ga", 0.2522, 0.2445, 0.0895], ["Al", 0.9968, 0.5073, 0.0885], ["Ga", 0.2507, 0.7493, 0.0876], ["Al", 0.5091, 0.9966, 0.0886], ["Ga", 0.7475, 0.2514, 0.0903], ["Al", 0.4987, 0.5038, 0.0909], ["Ga", 0.7509, 0.7501, 0.088], ["As", 0.1178, 0.3732, 0.0433], ["As", 0.3943, 0.1323, 0.0457], ["As", 0.126, 0.8703, 0.0408], ["As", 0.3907, 0.6318, 0.0407], ["As", 0.6221, 0.382, 0.0475], ["As", 0.8828, 0.1341, 0.0471], ["As", 0.6388, 0.8782, 0.0384], ["As", 0.8781, 0.6364, 0.0406], ["Al", 0.9624, 0.2828, 0.9976], ["Ga", 0.2838, 0.9876, 0.0074], ["Al", 0.9732, 0.7804, 0.9886], ["Ga", 0.2866, 0.4647, 0.013], ["Al", 0.4975, 0.2803, 0.9969], ["Ga", 0.7904, 0.9997, 0.9977], ["Al", 0.501, 0.7757, 0.9889], ["Ga", 0.7484, 0.4998, 0.0019], ["O", 0.3356, 0.235, 0.702], ["O", 0.3063, 0.0294, 0.5521], ["O", 0.8405, 0.3685, 0.986], ["O", 0.7374, 0.0517, 0.9451], ["Y", 0.0944, 0.0544, 0.6537], ["Y", 0.0458, 0.3348, 0.885], ["Y", 0.3562, 0.7727, 0.8079], ["Y", 0.0608, 0.7443, 0.6407], ["O", 0.2287, 0.1981, 0.7927], ["O", 0.4068, 0.7095, 0.7439], ["O", 0.7246, 0.6813, 0.7528], ["Y", 0.5466, 0.1271, 0.8554], ["Y", 0.6727, 0.1314, 0.5278], ["O", 0.7787, 0.4754, 0.5799], ["O", 0.2803, 0.7318, 0.6498], ["O", 0.9317, 0.767, 0.5682], ["Y", 0.3222, 0.0814, 0.7487], ["Y", 0.5411, 0.6196, 0.8765], ["O", 0.2727, 0.7845, 0.498], ["O", 0.784, 0.1919, 0.776], ["O", 0.2505, 0.053, 0.9546], ["O", 0.4843, 0.9799, 0.8913], ["O", 0.3061, 0.4788, 0.6641], ["O", 0.0769, 0.9341, 0.5093], ["O", 0.9813, 0.7098, 0.9405], ["Y", 0.4673, 0.3795, 0.6805], ["O", 0.2122, 0.4124, 0.9099], ["O", 0.9635, 0.2497, 0.8304], ["O", 0.5234, 0.4777, 0.617], ["O", 0.9667, 0.0019, 0.8747], ["Y", 0.776, 0.3735, 0.8296], ["O", 0.5185, 0.518, 0.5092], ["O", 0.8958, 0.4414, 0.7636], ["O", 0.4384, 0.9292, 0.6262], ["O", 0.2474, 0.9295, 0.7885], ["O", 0.5017, 0.2325, 0.5432], ["Y", 0.8382, 0.5846, 0.9065], ["O", 0.1837, 0.1796, 0.4913], ["O", 0.9145, 0.1123, 0.6218], ["Y", 0.0982, 0.477, 0.5667], ["O", 0.626, 0.1106, 0.4601], ["O", 0.6174, 0.3882, 0.786], ["Y", 0.3424, 0.8793, 0.9157], ["O", 0.0812, 0.6811, 0.7124], ["O", 0.046, 0.1982, 0.7043], ["O", 0.1575, 0.1725, 0.8891], ["O", 0.5432, 0.7639, 0.9352], ["Y", 0.6945, 0.564, 0.6424], ["O", 0.416, 0.2596, 0.8661], ["O", 0.766, 0.9334, 0.7534], ["O", 0.4604, 0.9213, 0.4835], ["O", 0.959, 0.7741, 0.8024], ["O", 0.4007, 0.4572, 0.7459], ["Y", 0.628, 0.0681, 0.7499], ["O", 0.6965, 0.5497, 0.9501], ["O", 0.5527, 0.732, 0.8206], ["O", 0.1229, 0.4376, 0.7261], ["Y", 0.0811, 0.8512, 0.7537], ["O", 0.3568, 0.3504, 0.4758], ["O", 0.7959, 0.7767, 0.8799], ["O", 0.618, 0.4789, 0.7033], ["O", 0.7174, 0.2152, 0.8664], ["O", 0.3463, 0.7143, 0.8765], ["Y", 0.4103, 0.3385, 0.8017], ["O", 0.7243, 0.2429, 0.5814], ["Y", 0.1418, 0.054, 0.8345], ["O", 0.4353, 0.7372, 0.5695], ["Y", 0.5989, 0.3931, 0.5617], ["Y", 0.8488, 0.0887, 0.8303], ["Y", 0.7024, 0.1146, 0.6346], ["O", 0.376, 0.8646, 0.9846], ["Y", 0.9133, 0.9629, 0.5728], ["O", 0.5611, 0.2425, 0.9496], ["O", 0.8744, 0.666, 0.662], ["O", 0.2011, 0.6631, 0.7932], ["Y", 0.3884, 0.1024, 0.6523], ["Y", 0.0781, 0.7413, 0.5196], ["O", 0.6741, 0.7124, 0.4926], ["Y", 0.261, 0.5812, 0.7249], ["Y", 0.6075, 0.8439, 0.6063], ["O", 0.7813, 0.2788, 0.492], ["O", 0.5349, 0.2169, 0.6464], ["O", 0.7197, 0.9344, 0.6546], ["O", 0.0457, 0.4454, 0.6333], ["Y", 0.998, 0.8004, 0.8762], ["O", 0.89, 0.8228, 0.4755], ["O", 0.1243, 0.6404, 0.4594], ["O", 0.2469, 0.9859, 0.6913], ["Y", 0.0627, 0.0465, 0.9341], ["Y", 0.6661, 0.9052, 0.9063], ["O", 0.1315, 0.4289, 0.821], ["O", 0.8884, 0.0624, 0.511], ["Y", 0.7703, 0.8005, 0.6992], ["Y", 0.3524, 0.5774, 0.6058], ["Y", 0.9696, 0.2331, 0.4965], ["O", 0.1637, 0.6638, 0.5782], ["O", 0.1694, 0.905, 0.8847], ["Y", 0.7438, 0.7921, 0.8085], ["O", 0.2271, 0.183, 0.6221], ["Y", 0.2927, 0.8618, 0.588], ["Y", 0.4815, 0.7255, 0.5041], ["O", 0.4195, 0.5109, 0.8377], ["O", 0.7137, 0.5529, 0.8511], ["Y", 0.0705, 0.2968, 0.7736], ["O", 0.8622, 0.3954, 0.8942], ["O", 0.9766, 0.5493, 0.5106], ["O", 0.0105, 0.3097, 0.5539], ["O", 0.9834, 0.9159, 0.6953], ["Y", 0.7495, 0.2538, 0.934], ["O", 0.6864, 0.9759, 0.8385], ["O", 0.4796, 0.9991, 0.7144], ["O", 0.9261, 0.9239, 0.9756], ["O", 0.275, 0.4197, 0.5711], ["Y", 0.4225, 0.8252, 0.6879], ["Y", 0.8986, 0.075, 0.7254], ["Y", 0.8022, 0.641, 0.5412], ["O", 0.3688, 0.3581, 0.9821], ["Y", 0.8835, 0.3231, 0.6076], ["Y", 0.9613, 0.5157, 0.6952], ["O", 0.4866, 0.147, 0.7887], ["Y", 0.1813, 0.3282, 0.6694], ["O", 0.0062, 0.0316, 0.782], ["O", 0.9837, 0.2189, 0.948], ["Y", 0.021, 0.5831, 0.7972], ["Y", 0.2368, 0.549, 0.8628], ["Y", 0.7423, 0.3449, 0.7295], ["O", 0.5916, 0.7354, 0.6683], ["Y", 0.2632, 0.9848, 0.4898], ["Y", 0.5628, 0.5747, 0.7639], ["O", 0.0978, 0.9095, 0.6081], ["O", 0.7323, 0.1638, 0.7001], ["O", 0.6808, 0.685, 0.5874], ["O", 0.7105, 0.9866, 0.5712], ["O", 0.8219, 0.4051, 0.6685], ["Y", 0.3107, 0.2333, 0.5497], ["O", 0.0243, 0.6037, 0.8649], ["Y", 0.3137, 0.2516, 0.9216]]}, "structure_after_r2scan": {"lattice_angstrom": [[11.347, 0.0, 0.0], [0.0, 11.347, 0.0], [0.0, 0.0, 31.552]], "sites_fractional": [["Al", 0.9348, 0.961, 0.4807], ["Ga", 0.2471, 0.263, 0.4453], ["Al", 0.0049, 0.5435, 0.457], ["Ga", 0.2336, 0.738, 0.4414], ["Al", 0.5203, 0.0064, 0.4445], ["Ga", 0.7263, 0.2287, 0.4399], ["Al", 0.4582, 0.4527, 0.4651], ["Ga", 0.7519, 0.7604, 0.4472], ["As", 0.1037, 0.383, 0.4094], ["As", 0.3671, 0.1211, 0.4042], ["As", 0.1175, 0.8851, 0.4049], ["As", 0.3851, 0.6141, 0.4107], ["As", 0.6072, 0.3784, 0.408], ["As", 0.8842, 0.1082, 0.4104], ["As", 0.6283, 0.8738, 0.3998], ["As", 0.8662, 0.6213, 0.4049], ["Al", 0.996, 0.2445, 0.3621], ["Ga", 0.2449, 0.9948, 0.3586], ["Al", 0.9996, 0.7501, 0.3612], ["Ga", 0.2466, 0.4997, 0.3622], ["Al", 0.4962, 0.2487, 0.3604], ["Ga", 0.7551, 0.001, 0.3589], ["Al", 0.4979, 0.7443, 0.3602], ["Ga", 0.7425, 0.495, 0.3609], ["As", 0.1246, 0.125, 0.3147], ["As", 0.3754, 0.375, 0.3147], ["As", 0.1246, 0.625, 0.3147], ["As", 0.3754, 0.875, 0.3147], ["As", 0.6246, 0.125, 0.3147], ["As", 0.8754, 0.375, 0.3147], ["As", 0.6246, 0.625, 0.3147], ["As", 0.8754, 0.875, 0.3147], ["Al", 0.0, 0.0, 0.2697], ["Ga", 0.25, 0.25, 0.2697], ["Al", 0.0, 0.5, 0.2697], ["Ga", 0.25, 0.75, 0.2697], ["Al", 0.5, 0.0, 0.2697], ["Ga", 0.75, 0.25, 0.2697], ["Al", 0.5, 0.5, 0.2697], ["Ga", 0.75, 0.75, 0.2697], ["As", 0.1246, 0.375, 0.2248], ["As", 0.3754, 0.125, 0.2248], ["As", 0.1246, 0.875, 0.2248], ["As", 0.3754, 0.625, 0.2248], ["As", 0.6246, 0.375, 0.2248], ["As", 0.8754, 0.125, 0.2248], ["As", 0.6246, 0.875, 0.2248], ["As", 0.8754, 0.625, 0.2248], ["Al", 0.0, 0.25, 0.1798], ["Ga", 0.25, 0.0, 0.1798], ["Al", 0.0, 0.75, 0.1798], ["Ga", 0.25, 0.5, 0.1798], ["Al", 0.5, 0.25, 0.1798], ["Ga", 0.75, 0.0, 0.1798], ["Al", 0.5, 0.75, 0.1798], ["Ga", 0.75, 0.5, 0.1798], ["As", 0.1246, 0.125, 0.1349], ["As", 0.3754, 0.375, 0.1349], ["As", 0.1246, 0.625, 0.1349], ["As", 0.3754, 0.875, 0.1349], ["As", 0.6246, 0.125, 0.1349], ["As", 0.8754, 0.375, 0.1349], ["As", 0.6246, 0.625, 0.1349], ["As", 0.8754, 0.875, 0.1349], ["Al", 0.0027, 0.9974, 0.0885], ["Ga", 0.2527, 0.2449, 0.0896], ["Al", 0.9975, 0.5065, 0.0884], ["Ga", 0.2496, 0.7498, 0.0876], ["Al", 0.5083, 0.997, 0.0883], ["Ga", 0.7462, 0.2525, 0.0908], ["Al", 0.497, 0.5045, 0.0905], ["Ga", 0.7505, 0.7506, 0.0883], ["As", 0.1164, 0.3703, 0.0432], ["As", 0.394, 0.1342, 0.0455], ["As", 0.1234, 0.8705, 0.0412], ["As", 0.3877, 0.6331, 0.0401], ["As", 0.6204, 0.3814, 0.0479], ["As", 0.8776, 0.1337, 0.0469], ["As", 0.6357, 0.877, 0.0384], ["As", 0.8794, 0.6374, 0.0417], ["Al", 0.9569, 0.2835, 0.9985], ["Ga", 0.2789, 0.9911, 0.0082], ["Al", 0.9691, 0.7826, 0.9895], ["Ga", 0.2819, 0.4672, 0.0119], ["Al", 0.4968, 0.2815, 0.9965], ["Ga", 0.7841, 0.9997, 0.997], ["Al", 0.4951, 0.7787, 0.989], ["Ga", 0.7468, 0.5029, 0.0036], ["O", 0.3235, 0.2439, 0.7039], ["O", 0.295, 0.0369, 0.552], ["O", 0.8379, 0.3726, 0.987], ["O", 0.7311, 0.0498, 0.9442], ["Y", 0.0822, 0.0607, 0.6544], ["Y", 0.0369, 0.3415, 0.8853], ["Y", 0.3455, 0.7804, 0.809], ["Y", 0.0518, 0.7458, 0.6409], ["O", 0.2162, 0.2055, 0.7938], ["O", 0.3956, 0.7186, 0.7449], ["O", 0.7146, 0.6876, 0.7526], ["Y", 0.5357, 0.1388, 0.8585], ["Y", 0.6597, 0.1407, 0.5284], ["O", 0.7654, 0.4804, 0.5824], ["O", 0.2671, 0.7379, 0.6521], ["O", 0.9186, 0.769, 0.5705], ["Y", 0.3116, 0.0904, 0.7503], ["Y", 0.5287, 0.6252, 0.8769], ["O", 0.2639, 0.7886, 0.5006], ["O", 0.7766, 0.1994, 0.7756], ["O", 0.2424, 0.0583, 0.9559], ["O", 0.4725, 0.9856, 0.8908], ["O", 0.2921, 0.4867, 0.6652], ["O", 0.0717, 0.9385, 0.5047], ["O", 0.9704, 0.7148, 0.9408], ["Y", 0.4533, 0.3895, 0.6815], ["O", 0.2015, 0.4205, 0.9121], ["O", 0.9557, 0.2519, 0.8318], ["O", 0.5094, 0.4898, 0.6192], ["O", 0.9559, 0.0076, 0.8747], ["Y", 0.7661, 0.3803, 0.8302], ["O", 0.5061, 0.5211, 0.5113], ["O", 0.883, 0.446, 0.7656], ["O", 0.4235, 0.9391, 0.6278], ["O", 0.2353, 0.9372, 0.7901], ["O", 0.4916, 0.2423, 0.5431], ["Y", 0.828, 0.5911, 0.9071], ["O", 0.1745, 0.1853, 0.4915], ["O", 0.8965, 0.1222, 0.628], ["Y", 0.0841, 0.4821, 0.5681], ["O", 0.6212, 0.1111, 0.4608], ["O", 0.6055, 0.394, 0.7868], ["Y", 0.3322, 0.8858, 0.9167], ["O", 0.0672, 0.6869, 0.715], ["O", 0.0346, 0.2074, 0.7054], ["O", 0.1474, 0.1784, 0.8902], ["O", 0.5349, 0.7694, 0.9349], ["Y", 0.6848, 0.5712, 0.6432], ["O", 0.4033, 0.2687, 0.8679], ["O", 0.7556, 0.9396, 0.7517], ["O", 0.4513, 0.9224, 0.4826], ["O", 0.949, 0.7821, 0.8029], ["O", 0.389, 0.4667, 0.7469], ["Y", 0.6164, 0.0737, 0.7552], ["O", 0.6935, 0.5608, 0.9535], ["O", 0.5434, 0.7386, 0.8213], ["O", 0.1107, 0.4462, 0.7282], ["Y", 0.068, 0.8629, 0.7538], ["O", 0.3488, 0.3521, 0.4769], ["O", 0.7849, 0.7835, 0.8787], ["O", 0.6055, 0.488, 0.7041], ["O", 0.7108, 0.2202, 0.8666], ["O", 0.3351, 0.7212, 0.8773], ["Y", 0.3963, 0.3462, 0.8026], ["O", 0.7101, 0.2484, 0.5846], ["Y", 0.1288, 0.0622, 0.8351], ["O", 0.4229, 0.7456, 0.5714], ["Y", 0.5845, 0.4006, 0.5647], ["Y", 0.8394, 0.0944, 0.8301], ["Y", 0.6783, 0.1204, 0.6355], ["O", 0.3702, 0.8677, 0.9851], ["Y", 0.8701, 0.9561, 0.5858], ["O", 0.5634, 0.2459, 0.9494], ["O", 0.8622, 0.6705, 0.6632], ["O", 0.1939, 0.6662, 0.7951], ["Y", 0.3719, 0.1126, 0.6533], ["Y", 0.0647, 0.7492, 0.5204], ["O", 0.6623, 0.7131, 0.4927], ["Y", 0.2494, 0.5907, 0.7253], ["Y", 0.5872, 0.8463, 0.6061], ["O", 0.7803, 0.2767, 0.4932], ["O", 0.5164, 0.2289, 0.6455], ["O", 0.7424, 0.931, 0.6445], ["O", 0.0329, 0.455, 0.6354], ["Y", 0.9872, 0.806, 0.8763], ["O", 0.8791, 0.8195, 0.4789], ["O", 0.1184, 0.6417, 0.4625], ["O", 0.2364, 0.9933, 0.6932], ["Y", 0.0546, 0.0486, 0.9342], ["Y", 0.6539, 0.9093, 0.9047], ["O", 0.1193, 0.4342, 0.8228], ["O", 0.873, 0.0568, 0.5199], ["Y", 0.7609, 0.8084, 0.6982], ["Y", 0.337, 0.5853, 0.6067], ["Y", 0.9641, 0.2228, 0.5022], ["O", 0.1514, 0.6693, 0.5799], ["O", 0.1576, 0.9128, 0.8868], ["Y", 0.7347, 0.7996, 0.8073], ["O", 0.2115, 0.1896, 0.6246], ["Y", 0.2788, 0.8713, 0.5879], ["Y", 0.4704, 0.7293, 0.5052], ["O", 0.4071, 0.517, 0.8387], ["O", 0.6997, 0.5549, 0.8536], ["Y", 0.057, 0.3022, 0.7743], ["O", 0.8538, 0.4013, 0.8949], ["O", 0.9658, 0.5539, 0.5118], ["O", 0.0004, 0.3124, 0.5576], ["O", 0.9728, 0.9246, 0.6962], ["Y", 0.7515, 0.2552, 0.9341], ["O", 0.6716, 0.9859, 0.8353], ["O", 0.4719, 0.0097, 0.7159], ["O", 0.9233, 0.927, 0.9773], ["O", 0.2618, 0.4259, 0.5719], ["Y", 0.4068, 0.8375, 0.6896], ["Y", 0.8836, 0.0847, 0.7236], ["Y", 0.7904, 0.6435, 0.5415], ["O", 0.3676, 0.3595, 0.9825], ["Y", 0.871, 0.3263, 0.6105], ["Y", 0.9482, 0.5224, 0.6971], ["O", 0.4724, 0.1547, 0.7916], ["Y", 0.1674, 0.3359, 0.6711], ["O", 0.9939, 0.0406, 0.7814], ["O", 0.9714, 0.22, 0.9483], ["Y", 0.0132, 0.5908, 0.797], ["Y", 0.2251, 0.5563, 0.8637], ["Y", 0.7278, 0.3507, 0.7304], ["O", 0.5817, 0.7544, 0.6696], ["Y", 0.255, 0.989, 0.4888], ["Y", 0.5509, 0.5818, 0.7647], ["O", 0.085, 0.9135, 0.6101], ["O", 0.7091, 0.1658, 0.7013], ["O", 0.6682, 0.6909, 0.5875], ["O", 0.6747, 0.9966, 0.572], ["O", 0.8092, 0.4108, 0.6705], ["Y", 0.3011, 0.2418, 0.5479], ["O", 0.013, 0.6113, 0.8648], ["Y", 0.3007, 0.2581, 0.923]]}, "definitions": "The barrier for holes is the channel's valence edge less the insulator's, and that for electrons is the insulator's conduction edge less the channel's. By our own rule, the glass's valence edge passes over one filled level for every 20 anions, which in oxides usually puts it 0.2 to 0.7 eV under the highest, and with nitrogen can put it further. Its conduction edge passes over up to as many empty levels that are spread over fewer than ten atoms.", "run_times": ["r²SCAN and HSE06 on the channel's crystal in our DFT code (8 atoms): 41 s on 16 vCPUs (AMD EPYC).", "melt, quench and vibrations of the glass with PET-MAD, 6 runs (100 atoms): 794 to 1,457 s each on 4 vCPUs (AMD EPYC, Intel Xeon).", "r²SCAN relaxation of the glass in our DFT code, 6 runs (100 atoms): 71 to 793 s each on 16 vCPUs (AMD EPYC, Intel Xeon).", "levels of the glass in our DFT code, once with HSE06 and twice with dielectric-dependent PBE0, 6 runs (100 atoms): 268 to 374 s each on 16 vCPUs (AMD EPYC, Intel Xeon).", "melt and quench of the insulator on the channel with PET-MAD, 10 runs (225 atoms): 452 to 1,203 s each on 16 vCPUs (AMD EPYC, Intel Xeon).", "r²SCAN relaxation of the stack in our DFT code, 10 runs (225 atoms): 166 to 620 s each on 16 vCPUs (AMD EPYC, Intel Xeon)."]}